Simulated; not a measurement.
{"material": "amorphous Ge₁₁Te₇₁Se₁₈", "family": "infrared chalcogenide glasses", "design": {"base": "Te", "second": "Se", "second_percent": 18, "third": "Ge", "third_percent": 11, "fourth": null, "fourth_percent": 0}, "nominal_atomic_percent": {"Ge": 11.0, "Se": 18.0, "Te": 71.0}, "method": "One cell of this glass, which learned potentials quenched from the melt and DFT then relaxed. One cell's values scatter about the glass's. The melts were cooled under a load, which was chosen to bring six trial glasses near their measured densities. So fast a quench leaves more disorder than a real glass has, and the composition may really crystallise or unmix. VASP then calculated the cells in r²SCAN+rVV10 at one k-point, without spin. A cell counts as relaxed if no force is over 0.15 eV/Å. A learned potential proposes how the ions follow a strain or a field, and directions in which it slides are pinned. That can leave one cell's modulus a fifth too high. The moduli are Voigt's averages, an upper bound. Neighbours are counted within 0.4 Å of the sum of their covalent radii but not across four-membered rings, and their means are over the atoms. The mean bond length averages each kind of bond's median. The formation energy is from the elements' crystals and molecules, whose runs had their own cutoff and k-meshes, with no correction. The electrons' responses are plain r²SCAN's. The spectrum is of independent electrons on a finer mesh, with the empty bands raised by HSE06's shift. Tauc's line is fitted where α is 100,000 to 400,000 per cm. The index is at 1550 nm, from that spectrum alone. The index leaves out the defects' absorption, below the Tauc gap or under 0.25 eV in r²SCAN. A nearly gapless cell's index can be a fifth from the others'.", "check_against_measurements": {"summary": "Against measurements on chalcogenide films and glasses, this method's mean error, and its root-mean-square error in a change, were: density 3% low and 4% (32 cases, and 1 with no value); Young's modulus 14% low and 20% (32 cases); index 7% high and 11% (18 cases); dielectric constant κ 4% high and 24% (8 cases, and 2 with no value); Tauc gap 22% low and 29% (27 cases). Over amorphous materials of all sorts, they were 1% high and 2% for 50 bond lengths, and 1% high and 13% for 53 coordination numbers. Between like materials the Tauc gap did no better than predicting no change. There were too few cases to judge dielectric constant κ. No formation energy or thermal conductivity was compared.", "properties": {"density": {"bar": "met", "least_change_taken_as_resolved": "10%"}, "Young's modulus": {"bar": "missed, with an error in a change of 20%, against a bar of 13% and 44% for predicting no change", "least_change_taken_as_resolved": "22%"}, "refractive index": {"bar": "missed, with an error in a change of 11%, against a bar of 3.5% and 22% for predicting no change", "least_change_taken_as_resolved": "13%"}, "mean bond length": {"bar": "missed, with an error in a change of 2.7% among films, against a bar of 2% and 22% for predicting no change", "least_change_taken_as_resolved": "4%"}, "mean coordination number": {"bar": "missed, with an error in a change of 13% (15% among films), against a bar of 10% and 69% for predicting no change", "least_change_taken_as_resolved": "17%"}}, "failed": {"Tauc gap, between like materials": "an error in a change of 29%, against a bar of 9% and 24% for predicting no change"}}, "atoms_in_the_cell": {"Ge": 11, "Se": 18, "Te": 71}, "density_g_per_cm3": 5.405, "youngs_modulus_gpa": 21.523, "mean_coordination": 2.3, "mean_bond_length_angstrom": 2.671, "formation_energy_ev_per_atom": 0.028, "refractive_index": 4.182, "tauc_gap_ev": 0.855, "bulk_modulus_gpa": 16.894, "shear_modulus_gpa": 8.357, "hse06_gap_between_levels_at_gamma_ev": 0.53, "failures": ["It gave no response to a field. Its gap in r²SCAN is under 0.25 eV, which is too narrow for a finite field."], "structure_from_the_learned_potential": {"cubic_cell_side_angstrom": 15.063, "positions_angstrom": {"Ge": [[14.146, 6.693, 11.617], [1.699, 12.132, 9.103], [5.416, 11.866, 9.143], [5.267, 11.373, 12.259], [11.344, 0.109, 4.049], [1.494, 12.456, 12.78], [8.212, 9.214, 8.022], [11.201, 12.034, 3.774], [2.564, 6.003, 11.656], [11.205, 8.991, 9.932], [1.271, 8.192, 8.85]], "Se": [[2.06, 13.737, 10.833], [4.422, 5.626, 13.085], [3.277, 11.043, 13.538], [6.515, 7.559, 7.641], [5.221, 9.87, 10.401], [1.083, 7.634, 12.58], [11.48, 13.759, 2.092], [3.6, 12.376, 7.679], [5.738, 13.393, 10.998], [13.067, 1.701, 4.027], [6.955, 10.886, 13.809], [14.458, 6.732, 9.238], [8.897, 8.445, 10.152], [9.003, 11.157, 3.559], [11.518, 13.432, 5.693], [15.018, 12.751, 7.643], [13.985, 4.487, 12.293], [1.43, 10.089, 10.322]], "Te": [[5.563, 9.669, 4.22], [11.592, 5.143, 14.695], [0.808, 8.939, 6.423], [0.276, 14.493, 3.938], [7.516, 11.714, 7.605], [12.325, 0.736, 13.613], [0.393, 9.589, 0.776], [13.797, 3.548, 8.343], [12.927, 10.136, 3.481], [8.178, 6.258, 5.345], [9.183, 6.554, 0.117], [6.293, 8.015, 0.87], [10.277, 3.018, 6.816], [7.933, 4.134, 9.797], [10.26, 5.454, 3.659], [10.054, 9.126, 6.17], [0.551, 5.929, 4.447], [7.561, 1.424, 10.331], [5.259, 5.767, 1.991], [1.242, 3.868, 2.784], [2.722, 0.849, 7.235], [9.173, 1.542, 4.066], [11.82, 15.06, 9.529], [13.307, 6.985, 1.011], [5.641, 7.906, 13.172], [5.798, 1.986, 2.434], [11.103, 3.971, 9.34], [5.494, 2.395, 12.669], [4.27, 4.483, 5.425], [12.175, 4.936, 5.602], [5.838, 11.864, 1.294], [13.473, 0.908, 7.585], [9.194, 1.473, 0.05], [7.952, 14.408, 13.81], [14.186, 2.228, 0.273], [0.525, 4.843, 0.255], [2.28, 7.515, 0.948], [11.135, 8.744, 1.765], [12.054, 8.089, 12.248], [1.275, 1.249, 13.258], [6.926, 3.809, 6.037], [9.028, 0.535, 8.027], [3.373, 6.723, 9.255], [4.56, 8.9, 6.706], [4.079, 2.722, 10.252], [1.466, 3.657, 11.199], [10.075, 2.995, 12.902], [2.657, 3.632, 7.502], [1.076, 11.86, 4.445], [11.996, 7.79, 7.674], [6.361, 0.353, 6.963], [7.185, 3.954, 1.058], [7.351, 14.401, 4.572], [8.309, 5.163, 12.456], [2.685, 0.645, 4.482], [13.398, 12.104, 14.843], [2.186, 11.328, 1.988], [5.002, 12.407, 4.15], [14.049, 0.573, 11.478], [10.408, 13.261, 12.83], [9.029, 12.43, 10.466], [8.369, 12.893, 1.658], [13.71, 10.441, 7.49], [10.915, 10.734, 14.723], [14.366, 11.113, 12.377], [11.538, 11.59, 9.59], [1.064, 13.982, 14.842], [2.674, 7.635, 3.667], [4.738, 0.049, 13.951], [12.039, 3.125, 1.936], [3.55, 1.557, 0.941]]}}, "structure_relaxed_by_dft": {"cubic_cell_side_angstrom": 15.133, "positions_angstrom": {"Ge": [[14.187, 6.676, 11.636], [1.681, 12.167, 9.281], [5.421, 11.936, 9.194], [5.241, 11.436, 12.336], [11.428, 0.176, 4.177], [1.503, 12.543, 12.947], [8.24, 9.317, 8.036], [11.226, 12.144, 3.816], [2.546, 6.0, 11.676], [11.298, 9.096, 9.899], [1.277, 8.242, 8.937]], "Se": [[2.162, 13.763, 11.0], [4.416, 5.635, 13.124], [3.233, 10.993, 13.577], [6.553, 7.649, 7.631], [5.215, 9.946, 10.47], [1.051, 7.61, 12.632], [11.494, 13.924, 2.199], [3.542, 12.438, 7.801], [5.785, 13.429, 11.051], [13.255, 1.678, 4.127], [6.961, 10.963, 13.892], [14.533, 6.767, 9.259], [8.973, 8.528, 10.134], [9.033, 11.235, 3.564], [11.515, 13.503, 5.774], [15.099, 12.883, 7.811], [14.036, 4.478, 12.308], [1.345, 10.109, 10.46]], "Te": [[5.52, 9.83, 4.238], [11.714, 5.232, 14.829], [0.891, 9.071, 6.519], [0.121, 14.27, 3.964], [7.537, 11.82, 7.661], [12.532, 0.863, 13.743], [0.326, 9.503, 0.816], [13.848, 3.545, 8.288], [13.003, 10.266, 3.501], [8.094, 6.395, 5.202], [9.301, 6.608, 0.189], [6.334, 8.017, 0.779], [10.188, 3.133, 6.875], [7.998, 4.109, 9.803], [10.096, 5.443, 3.494], [10.125, 9.322, 6.232], [0.518, 5.93, 4.407], [7.659, 1.406, 10.454], [5.307, 5.751, 1.866], [1.297, 3.855, 2.786], [2.608, 0.865, 7.364], [9.291, 1.612, 4.295], [11.861, 0.158, 9.798], [13.367, 7.036, 1.225], [5.648, 7.905, 13.149], [6.162, 1.927, 2.393], [11.264, 4.11, 9.361], [5.361, 2.446, 12.717], [4.307, 3.741, 5.035], [11.946, 4.985, 5.506], [5.897, 11.887, 1.202], [13.195, 0.978, 7.552], [9.198, 1.596, 15.008], [8.026, 14.449, 13.871], [14.409, 2.284, 0.322], [0.599, 4.953, 0.298], [2.329, 7.548, 0.972], [11.184, 8.829, 1.827], [12.04, 8.018, 12.183], [1.398, 1.288, 13.351], [6.916, 3.963, 5.945], [9.037, 0.473, 8.133], [3.404, 6.807, 9.313], [4.611, 9.043, 6.755], [4.045, 2.671, 10.237], [1.448, 3.67, 11.156], [10.31, 3.062, 12.882], [2.684, 3.633, 7.323], [1.244, 11.723, 4.254], [12.022, 7.841, 7.646], [6.354, 0.371, 7.167], [7.136, 3.916, 0.735], [7.119, 14.443, 4.655], [8.503, 5.171, 12.388], [2.435, 0.501, 4.579], [13.428, 12.234, 15.025], [2.236, 11.34, 1.716], [4.942, 12.578, 4.188], [14.257, 0.579, 11.619], [10.473, 13.322, 12.886], [9.119, 12.486, 10.526], [8.374, 13.004, 1.701], [13.872, 10.593, 7.466], [10.99, 10.87, 14.841], [14.401, 11.277, 12.56], [11.647, 11.74, 9.647], [1.15, 14.111, 15.006], [2.679, 7.542, 3.711], [4.943, 0.015, 14.068], [12.223, 3.108, 1.993], [3.802, 1.003, 1.276]]}}, "run_times": ["melt and quench on a learned NEP in LAMMPS, and an anneal on PET-MAD-S 1.6, 6 runs (100 atoms): 720 to 856 s each on 4 vCPUs (AMD EPYC).", "r²SCAN+rVV10 relaxation in VASP, 6 runs (100 atoms): 771 to 2,138 s each on 16 vCPUs (AMD EPYC, Intel Xeon).", "a step, with no result, 4 runs: 117 to 9,683 s each on 16 vCPUs (AMD EPYC, Intel Xeon).", "r²SCAN+rVV10 elastic constants in VASP, 6 runs (100 atoms): 1,116 to 2,487 s each on 16 vCPUs (AMD EPYC, Intel Xeon).", "HSE06 levels in VASP, 4 runs (100 atoms): 182 to 342 s each on 16 vCPUs (AMD EPYC, Intel Xeon).", "r²SCAN optical spectrum in VASP, 4 runs (100 atoms): 565 to 1,381 s each on 16 vCPUs (AMD EPYC, Intel Xeon)."]}